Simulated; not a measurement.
{"formula": "Sr2MgPt3Zn4", "space_group": "P-4m2", "property": "relaxed structure and formation energy", "method": {"name": "r²SCAN", "program": "our DFT code", "known_error": "On alloys and other crystals with few anions or none in our tests, it missed measured formation enthalpies by 0.05 eV per atom and volumes by 1.5% on average. Its competing phases and elements may have used any of our builds. Put on one zero, their energies agreed within 0.13 meV per atom in nine of ten, but about one magnetic run in fifty ended in another state."}, "notes": ["A learned potential took the relaxation's first steps, and DFT finished it. No distortion of lower symmetry was looked for, except any that an order of spins or orbitals brings, so the crystal may be unstable against one.", "The values with spin–orbit coupling rest on a further run, with no atom moved. All the others leave it out. In our tests on six compounds, our DFT code and VASP differed by 0.01 eV per atom on average in the coupling's effect on the formation energy.", "The hull is built from a list of measured and predicted phases of these elements, in the same method. Most of those were relaxed by a learned potential and then loosely by DFT, which in a few left the potential's cell as it was.", "In our tests the cohesive energies of 22 transition metals missed by 0.4 eV per atom on average, and a compound carries its elements' errors in proportion.", "The states at the Fermi level are averaged over about 0.1 eV.", "A label such as Pt1 counts that element's sites, in the structure's order.", "The formation energy is relative to fcc Sr (ferromagnetic in r²SCAN, unlike the real metal; the moments lower that metal by about 8 meV per Sr atom), hcp Mg, fcc Pt and hcp Zn.", "Our list of phases has no other structure of this formula, so none was compared."], "structure": {"cell": {"a": 4.208, "c": 11.319}, "sites": [["Sr", "2g", 0, 0.5, 0.2636], ["Mg", "1a", 0, 0, 0], ["Pt", "1b", 0.5, 0.5, 0], ["Pt", "2g", 0, 0.5, 0.6318], ["Zn", "1c", 0.5, 0.5, 0.5], ["Zn", "1d", 0, 0, 0.5], ["Zn", "2g", 0, 0.5, 0.8569]], "relaxed_in": "r²SCAN", "before_relaxation": {"source": "a calculated one from the Alexandria database", "space_group": "P-4m2", "cell": {"a": 4.275, "c": 11.306}, "sites": [["Sr", "2g", 0, 0.5, 0.2624], ["Mg", "1a", 0, 0, 0], ["Pt", "1b", 0.5, 0.5, 0], ["Pt", "2g", 0, 0.5, 0.6322], ["Zn", "1c", 0.5, 0.5, 0.5], ["Zn", "1d", 0, 0, 0.5], ["Zn", "2g", 0, 0.5, 0.8585]]}}, "values": {"formation_energy_eV_per_atom": -0.648, "energy_above_hull_meV_per_atom": 49, "cohesive_energy_eV_per_atom": 3.47, "band_gap_eV": 0.0, "states_at_fermi_level_per_eV_per_atom": 0.42, "unenhanced_sommerfeld_coefficient_mJ_per_K2_per_mol_of_atoms": 0.98, "density_g_per_cm3": 8.67, "volume_Å3_per_atom": 20.04, "magnetic_order": "none", "formation_energy_with_spin_orbit_eV_per_atom": -0.622, "band_gap_with_spin_orbit_eV": 0.0, "states_at_fermi_level_with_spin_orbit_per_eV_per_atom": 0.42, "dimensions_of_bonding": 3, "is_polar": false, "nearest_neighbours_Å": {"Pt–Zn": 2.55, "Mg–Zn": 2.66, "Sr–Pt": 3.2}, "neighbours": {"Sr": "6 Pt (4 at 3.20 and 2 at 3.65 Å), 8 Zn (4 at 3.27 and 4 at 3.40 Å) and 2 Mg at 3.65 Å", "Mg": "4 Zn at 2.66 Å, 4 Pt at 2.98 Å and 4 Sr at 3.65 Å [distorted cuboctahedron]", "Pt1": "4 Zn at 2.66 Å, 4 Mg at 2.98 Å and 4 Sr at 3.65 Å [distorted cuboctahedron]", "Pt2": "5 Zn (1 at 2.55 and 4 at 2.58 Å) and 4 Sr at 3.20 Å", "Zn1 and Zn2": "4 Pt at 2.58 Å, 4 Zn at 2.98 Å and 4 Sr at 3.40 Å [distorted cuboctahedron]", "Zn3": "3 Pt (1 at 2.55 and 2 at 2.66 Å), 2 Mg at 2.66 Å and 4 Sr at 3.27 Å"}, "lowest_mixture_of_other_formulas": [{"formula": "SrPtZn", "space_group": "P6_3/mmc", "share_of_atoms": 0.375, "formation_energy_eV_per_atom": -0.778, "structure_is_from": "Alexandria"}, {"formula": "SrMgPt2Zn2", "space_group": "P-3m1", "share_of_atoms": 0.3, "formation_energy_eV_per_atom": -0.737, "structure_is_from": "Alexandria"}, {"formula": "SrPt2Zn4", "space_group": "P4_2/mnm", "share_of_atoms": 0.175, "formation_energy_eV_per_atom": -0.633, "structure_is_by_analogy": true}, {"formula": "Mg2PtZn3", "space_group": "R-3m", "share_of_atoms": 0.15, "formation_energy_eV_per_atom": -0.485, "structure_is_from": "Alexandria"}], "energy_above_that_mixture_meV_per_atom": 49}, "notes_on_the_results": {"notes": ["No lower state came from starting with parallel spins."]}, "run_times": {"relaxation_and_ground_state": ["The learned potential PET-MAD, first guess at the structure, which DFT may not use (10 atoms): 14 s on 4 vCPUs (AMD EPYC).", "Our DFT code, r²SCAN single point, 5 runs (10 atoms): from 13 s (196 k-points, light settings) to 27 s (432 k-points) on 4 vCPUs (AMD EPYC), summing to 1.8 min.", "Our DFT code, r²SCAN relaxation (10 atoms, 196 k-points, 4 steps): 10 s on 16 vCPUs (AMD EPYC).", "Our DFT code, r²SCAN single point with band energies (10 atoms, 256 k-points, bands at 121 k-points): 16 s on 16 vCPUs (AMD EPYC).", "Our DFT code, r²SCAN single point with density of states (10 atoms, 147 k-points, 1,176-point k-mesh for the density of states): 14 s on 16 vCPUs (AMD EPYC).", "Our DFT code, r²SCAN+SOC single point with density of states (10 atoms, 147 k-points, 1,176-point k-mesh for the density of states): 40 s on 16 vCPUs (AMD EPYC).", "Together these used 30 vCPU-minutes."]}}